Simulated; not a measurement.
{"formula": "GaSe", "space_group": "P6_3/mmc", "property": "thermal expansion", "method": {"name": "the quasi-harmonic approximation to first order (Grüneisen's relation), by finite displacements in r²SCAN+rVV10", "program": "The DFT code for the forces and stresses, with our own scripts for the phonons and their sums", "known_error": "In our test of r²SCAN+rVV10 on four simple layered crystals, none of them a halide, a metal or a magnet, the mean coefficient was up to 15% from the measured one, and an axis's up to a third."}, "notes": ["The phonons are frozen waves at the 4 distinct wavevectors of a superlattice 15.0 Å across, in supercells of up to 32 atoms, with the crystal pulled and pushed by up to 0.8%. The modes that bend and part the layers lie in a small part of the zone, so our own scripts interpolate the force constants to a dense mesh, leaving out the long-range field of any polar mode.", "The modes and the stiffness are kept as at 0 K, so above 300 K a real crystal's coefficient usually rises further than these do.", "The full quasi-harmonic approximation, which lets the crystal soften as it swells, tends to overshoot in insulators. Here the full approximation takes each frequency as a straight line in the strain. In our test on seven cubic crystals, a fifth to a third of its rise over the first-order value came from that simplification.", "The listed modes are at the volume of 0 K, and their Grüneisen parameters are for pressure from all sides. A single mode's is less sure than a group's, above all at a low frequency.", "Left out are defects, melting and other changes of phase, and any anharmonicity beyond the modes' shift with strain.", "A mean coefficient is over the directions, and at one temperature unless a range is named. The bulk moduli are Reuss's bound. Those at 0 and 300 K are the static lattice's at those temperatures' volumes, so they have only the softening that comes from swelling. The modes are grouped by frequency, and their Grüneisen parameters are weighted by heat capacity. Those, the thermal pressures and any compliances are at the volume of 0 K with zero-point motion, and the mean coefficient is the thermal pressure over three times the modulus there.", "Wavevectors q are in the reciprocal axes of the conventional cell.", "The remaining notes are on the crystal's structure and ground state.", "The gap in r²SCAN+rVV10 is typically 20 to 30% too narrow, by our tests."], "values": {"mean_linear_expansion_at_300_K_1e-6_per_K": 9.7, "expansion_by_axis_at_300_K_1e-6_per_K": {"a": 8.4, "b": 8.4, "c": 12.1}, "thermal_pressure_by_axis_at_300_K_MPa_per_K": {"a": 1.2, "b": 1.2, "c": 0.56}, "compliances_at_0_K_per_TPa": {"S11 + S12": 8.02, "S13": -2.21, "S33": 31.2}, "mean_linear_expansion_by_temperature_1e-6_per_K": {"100 K": 6.6, "200 K": 9.0, "300 K": 9.7, "400 K": 9.9, "500 K": 10.0, "700 K": 10.1, "1000 K": 10.2, "1300 K": 10.2}, "mean_linear_expansion_from_300_to_1000_K_1e-6_per_K": 10.1, "fully_quasi_harmonic_expansion_at_300_K_1e-6_per_K": 10.4, "mean_gruneisen_parameter_at_300_K": 0.48, "mean_frequency_by_third_of_the_modes_cm-1": {"lowest": 74, "middle": 170, "highest": 247}, "gruneisen_parameter_by_third_of_the_modes": {"lowest": 0.5, "middle": 0.5, "highest": 0.5}, "part_of_mean_expansion_by_third_of_the_modes_1e-6_per_K": {"lowest": 3.4, "middle": 3.3, "highest": 3.0}, "thermal_pressure_at_300_K_MPa_per_K": 0.75, "zero_point_swelling_percent_of_volume": 0.35, "volume_at_300_K_Å3_per_atom": 24.82, "density_at_300_K_g_per_cm3": 4.97, "static_bulk_modulus_GPa": 27, "bulk_modulus_at_0_K_GPa": 26, "bulk_modulus_at_300_K_GPa": 24, "heat_capacity_at_constant_pressure_at_300_K_J_per_K_mol_atoms": 23.6, "specific_heat_at_300_K_J_per_g_K": 0.317, "calculated_wavevectors": [{"at": "Γ", "modes_as_cm-1_and_gruneisen_parameter": [[18, 7.0], [18, 7.0], [36, 8.8], [57, -0.2], [57, -0.2], [59, 0.3], [59, 0.3], [129, 0.5], [135, 1.2], [207, 0.49], [207, 0.49], [207, 0.5], [207, 0.5], [213, 0.49], [213, 0.49], [213, 0.5], [213, 0.5], [239, 0.25], [247, 0.36], [309, 0.39], [309, 0.4]]}, {"at": "q = (1/4, 0, 0)", "modes_as_cm-1_and_gruneisen_parameter": [[49, 1.0], [50, 1.7], [54, -0.1], [57, 0.6], [80, 0.0], [81, -0.1], [83, 0.1], [87, 0.9], [113, 0.0], [117, 0.4], [134, 0.6], [135, 0.7], [198, 0.59], [199, 0.66], [203, 0.54], [204, 0.59], [209, 0.54], [210, 0.59], [239, 0.3], [242, 0.35], [244, 0.41], [247, 0.43], [300, 0.4], [301, 0.41]]}, {"at": "M", "modes_as_cm-1_and_gruneisen_parameter": [[66, -0.4], [68, 0.1], [72, 0.1], [74, -0.2], [77, 0.9], [77, 0.4], [92, -0.3], [93, -0.1], [125, 0.1], [129, 0.4], [166, 0.3], [168, 0.5], [202, 0.59], [204, 0.68], [209, 0.59], [210, 0.66], [216, 0.65], [216, 0.68], [233, 0.45], [236, 0.54], [236, 0.33], [240, 0.4], [300, 0.42], [300, 0.44]]}, {"at": "q = (1/4, 1/4, 0)", "modes_as_cm-1_and_gruneisen_parameter": [[67, -0.1], [70, -0.2], [72, 1.0], [73, 0.4], [98, 0.0], [99, 0.3], [117, 0.0], [118, 0.1], [123, 0.0], [126, 0.4], [151, 0.4], [153, 0.6], [201, 0.62], [202, 0.69], [211, 0.59], [213, 0.69], [217, 0.59], [219, 0.67], [229, 0.38], [232, 0.48], [232, 0.42], [234, 0.51], [295, 0.43], [296, 0.44]]}]}, "measured": ["Measured on GaSe (P-6m2): bulk modulus 35.5 GPa (synchrotron X-ray diffraction in a diamond anvil cell).", "Measured on GaSe (P-6m2): bulk modulus 34 GPa (give or take 2, by compression).", "Measured: density 5.03 g/cm³ (hexagonal).", "Measured: heat capacity 48.5 J/(mol K) (298 K).", "Measured on GaSe (phase not stated): linear thermal expansion coefficient 10.8 10⁻⁶/K (single crystal, 300 K).", "Measured on GaSe (phase not stated): linear thermal expansion coefficient 10.85 10⁻⁶/K (in the basal plane, 300 K).", "Measured on GaSe (P-6m2): linear thermal expansion coefficient 10.8 10⁻⁶/K (single crystal, along c, 300 K, Aliev 1972).", "Measured on GaSe (phase not stated): linear thermal expansion coefficient 9.15 10⁻⁶/K (along c, 300 K).", "Measured: volume 24.13 Å³/atom (diffraction).", "Measured: volume 24.24 Å³/atom (diffraction)."], "structure": {"cell": {"a": 3.754, "c": 16.115}, "sites": [["Ga", "4f", "1/3", "2/3", 0.1745], ["Se", "4f", "1/3", "2/3", 0.6027]], "relaxed_in": "r²SCAN+rVV10", "starting_structure": "a measured one from the Crystallography Open Database"}, "ground_state": {"method": "r²SCAN+rVV10", "program": "dft", "energy_above_hull_meV_per_atom": 0, "magnetic_order": "none"}, "notes_on_the_results": {"notes": ["As a check, a set that samples the zone more coarsely (the 3 distinct wavevectors of a superlattice 11.3 Å across, in supercells of up to 24 atoms) gives a mean coefficient of 10.2 × 10⁻⁶/K and a mean Grüneisen parameter of 0.51, both at 300 K. Along an axis the two sets' coefficients differ by up to 2.6 × 10⁻⁶/K.", "In the coarser set of wavevectors, the Grüneisen parameters of the groups of modes differ by up to 0.08, and their mean frequencies by up to 2%.", "Modes with a negative Grüneisen parameter cancel 1% of what the rest adds to the mean coefficient. In the coarser set that share is 1%.", "In DFT the crystal has no imaginary mode at the wavevectors that were calculated for these numbers, at the volume that it has at rest. It is stable throughout the zone in the learned potential PET-MAD, on a structure that the potential relaxed and DFT didn't. But in the learned potentials PET-OMAD and PET-OMat, which relax the structure in place of DFT, the crystal gives way to a deformation that keeps its symmetry in PET-OMAD, and has an imaginary mode of 19i cm⁻¹ at rest or under a slight strain in PET-OMat. None of the distortions that DFT tried, which a separate search in learned potentials chose and which were frozen in with nothing relaxed, lowers its energy by as much as 0.3 meV per atom. If it has a very soft mode after all, so few wavevectors miss what that adds.", "A separate calculation of its harmonic spectrum, by frozen waves, found no imaginary mode at its own wavevectors."]}, "run_times": {"this_property": ["The learned potential PET-OMAD, relaxation and elastic constants (8 atoms): 10 s on 4 vCPUs (AMD EPYC).", "The learned potential PET-MAD, relaxation, and quasi-harmonic phonons in supercells (8-atom unit cell): 1.8 min on 4 vCPUs (AMD EPYC).", "The learned potential PET-OMat, relaxation, and quasi-harmonic phonons in supercells (8-atom unit cell): 1.7 min on 4 vCPUs (AMD EPYC).", "The learned potential PET-MAD, search for soft phonons and shears in small supercells, with nothing relaxed (8-atom unit cell, 9 irreducible q-points): 30 s on 4 vCPUs (AMD EPYC).", "The learned potential PET-OMat, search for soft phonons and shears in small supercells, with nothing relaxed (8-atom unit cell, 9 irreducible q-points): 27 s on 4 vCPUs (AMD EPYC).", "r²SCAN+rVV10 single point, 93 runs: from 7 s (8 atoms, 300 k-points) to 1.7 min (32 atoms, 28 k-points) on 16 vCPUs, summing to 59 min.", "r²SCAN+rVV10 single point, 31 runs: from 10 s (8 atoms, 128 k-points) to 34 s (8 atoms, 112 k-points) on 4 vCPUs (Intel Xeon), summing to 12 min.", "r²SCAN+rVV10 single point (8 atoms, 128 k-points): 13 s on 4 vCPUs (AMD EPYC).", "Together these used 17 vCPU-hours."]}}